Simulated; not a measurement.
{"formula": "PbB4O7", "space_group": "Pmn2_1", "property": "point defect", "of": {"defect": "Si on B's site", "site": ["B", "4b", 0.1221, 0.6741, 0.4926]}, "method": {"name": "r²SCAN supercell at one k-point, searched from several starting structures in PBEsol, corrected for its size, and set against HSE06's band edges", "program": "VASP 6.6.1, with our DFT code for the band edges and the permittivity, and pydefect 0.10.1 for the correction"}, "notes": ["Only the nearest neighbours are listed, so longer bonds may be left out. In such a compound of Pb, HSE06's gap may be too wide as well as too narrow, and the levels' depths err with it. The edges' error also passes into the formation energies of charged states, and of those with a shallow or localised carrier.", "The remaining notes are on the crystal's structure and ground state.", "The gap in r²SCAN is typically 20 to 30% too narrow, by our tests.", "With spin–orbit coupling a gap in r²SCAN is usually too narrow, so it needn't be nearer the real one than the gap without."], "caution": "Some of these results are doubtful; see the notes after them.", "structure": {"cell": {"a": 10.858, "b": 4.46, "c": 4.249}, "sites": [["Pb", "2a", 0, 0.1962, 0], ["B", "4b", 0.1221, 0.6741, 0.4926], ["B", "4b", 0.2485, 0.8233, 0.9653], ["O", "2a", 0, 0.7641, 0.3852], ["O", "4b", 0.1367, 0.7304, 0.8245], ["O", "4b", 0.1446, 0.3609, 0.419], ["O", "4b", 0.2194, 0.872, 0.3197]], "relaxed_in": "r²SCAN", "starting_structure": "a measured one from the Crystallography Open Database"}, "values": {"host_band_gap_eV": 5.63, "stable_charges": [1, 0], "further_charges_may_be_stable": true, "transition_levels": [{"charges": "+1/0", "above_valence_band_eV": null, "below_conduction_band_eV": null}], "formation_energy_with_fermi_level_at_valence_band_top_eV": {"+1": -1.81, "0": null}, "formation_energy_with_fermi_level_in_mid_gap_eV": 1.0, "growth_for_these_energies": {"favours_the_defect": "most", "chemical_potentials_from_elements_at_0_K_eV": {"Si": -1.76, "B": -0.88}, "in_equilibrium_with": ["elemental Pb", "solid B₂O₃ from the Materials Project", "solid SiO₂ from the Materials Project"]}, "unpaired_electrons": {"+1": 0, "0": 1}}, "ground_state": {"method": "r²SCAN", "program": "our DFT code", "energy_above_hull_meV_per_atom": 0, "magnetic_order": "none"}, "notes_on_the_results": {"notes": ["Charges from +1 to −1 were calculated, in a supercell of 120 atoms whose images lie 9.6 Å apart. There, at one mean-value k-point, away from Γ, VASP relaxed ten defect structures with PBEsol, and then, with r²SCAN, the best at each charge that the defect held. A relaxation stops, often at its first step in the second functional, once it is predicted to gain under 4 meV more in the first or 8 meV in the second, and that gain is counted. One that runs out of steps may have up to 50 meV left. The size correction (after Kumagai and Oba) uses a static permittivity of 12 to 22 by axis. Of two sites it is on the one that is lowest at a charge of +1, by 0.29 eV in PBEsol. Its other charges were started only there, and on another site its levels may differ.", "Aligned by the mean electrostatic potential, HSE06's valence-band top lies 0.65 eV below r²SCAN's, and its conduction-band bottom 0.17 eV above r²SCAN's, whose gap is 4.80 eV with the supercell's settings. These values leave out spin–orbit coupling, which narrows the ground state's gap by 0.58 eV. Unless it is said below, a deep level stays put while those edges move, so its depth changes by that edge's shift.", "It isn't known whether the defect can turn negative.", "At a charge of +1, it has 4 O at 1.59 to 1.65 Å, where B had 4 O at 1.44 to 1.56 Å. At a charge of 0 the defect has the localised electron. 43% of its orbital is on one Pb, with 18% in all on two O and 10% on one Si nearby. The Pb's 5 bonds to O, of 2.46 to 2.64 Å, lengthen by between 0.09 and 0.34 Å. The Pb moves 0.28 Å relative to those neighbours.", "The following capture's numbers are only for information, and aren't settled, since the energy of one of its two charges isn't. At a charge of 0 the defect can capture a hole from the valence-band top, which frees 4.98 eV. The atoms then move, by 4.8 amu^½ Å in mass-weighted distance, and give 2.05 eV to phonons, so the emission peaks at 2.93 eV. Of that relaxation, 0.40 eV is the correction for the cell's size, mostly for the ions' polarisation beyond it. The motion and its forces are only those within the cell. By the forces that set off that motion, the phonons' mean energy is 68 meV, and so the Huang–Rhys factor is 30. That makes the band 0.88 eV wide at half its height in the cold, and 0.95 eV at 300 K. The two states' parabolas cross 1.1 eV up, which is the classical barrier to capture without light. Any error in HSE06's gap passes into these energies.", "At a charge of 0 the electron is loosely trapped. In our tests such ones came out up to 1.1 eV deeper than in HSE06, so that charge's energy and levels aren't settled.", "These numbers aren't settled, and are only for information. With the Fermi level at the valence-band top, the formation energy came out at 3.17 eV at a charge of 0. A localised carrier's energy is from an orbital of the distorted cell without it, and moves with its band edge from r²SCAN to HSE06. Counted from the valence-band top, the runs put the level (+1/0) at 4.98 eV.", "With the Fermi level at the valence-band top, the formation energy is 10.50 eV at a charge of −1. By these runs that charge is never stable, and in a larger cell the defect may not keep it.", "O₂ is taken as no richer than at 1000 K and 1 bar, and all else is at 0 K. With the Fermi level less than 1.81 eV above the valence-band top its energy is below zero, so it would form until it had pushed the Fermi level back."], "on_the_method": {"known_error": "Twenty donors' levels were 0.15 eV from measured ones on average, but the seven deeper than 0.1 eV were 0.4 off and the worst 1.4; formation energies were 0.5 eV off for Schottky and Frenkel pairs, nearly all in halides, and a like calculation of neutral oxygen vacancies was 0.8 eV off."}}, "run_times": {"this_property": ["Our DFT code, r²SCAN single point (24 atoms, 60 k-points): 11 s on 4 vCPUs (AMD EPYC).", "Our DFT code, HSE06 single point with band energies (24 atoms, 36 k-points, bands at 3 k-points): 42 s on 16 vCPUs (AMD EPYC).", "Our DFT code, r²SCAN single point with band energies (24 atoms, 147 k-points, bands at 4 k-points): 23 s on 4 vCPUs (Intel Xeon).", "Our DFT code, r²SCAN DFPT Γ-point phonons, permittivity and Born charges with their ground state (24 atoms, 60 k-points, further k-points of its own for the field's response): 50 s on 16 vCPUs (AMD EPYC).", "pydefect, finite-size charge corrections, 14 runs: 1 to 3 s each on 4 vCPUs (AMD EPYC), summing to 25 s.", "Its runs, timed or not, include those on the perfect crystal, and any on an element, but not those behind its hull of competing phases."]}}